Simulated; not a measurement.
{"formula": "SrCaTe2", "space_group": "R-3m", "property": "Seebeck coefficient against doping and temperature", "of": {"carriers": "holes"}, "method": {"name": "Boltzmann equation at a constant relaxation time, on HSE06's bands with spin–orbit coupling, as our own script fitted them to its levels and r²SCAN's", "program": "The DFT code and BoltzTraP2 26.3.1", "known_error": "In our only tests with gaps over 1 eV in r²SCAN, on three oxides and TiCoSb, whose gaps reach 2.2 eV, it fell short of all 14 measured coefficients, typically by a third."}, "notes": ["BoltzTraP2 interpolated the bands from 206 k-points that symmetry leaves distinct, and misses further points near the edges by about 1 meV.", "Each mass is that of one parabolic band with as many holes and the same conductivity or Seebeck coefficient.", "The values without an axis are for grains of all orientations side by side.", "While one sign of carrier conducts, the coefficient depends on how the relaxation time changes with energy, and not on its length. The second set of values has scattering in proportion to the density of states, which in doped crystals missed measurements by more, nearly always falling short, and sometimes had the wrong sign.", "The highest power factor is sought among the dopings of 10¹⁷ to 10²¹ per cm³ that give the coefficient the carriers' own sign, and leave the Fermi level within 0.5 eV of the gap.", "Doping only moves the Fermi level in the static crystal's bands, which is crude at 10²¹ per cm³. Phonon drag and polarons are left out, and whether the crystal can be so doped or so heated isn't calculated.", "The remaining notes are on the crystal's structure and ground state.", "The gap in r²SCAN+rVV10 is typically 20 to 30% too narrow, by our tests.", "With spin–orbit coupling a gap in r²SCAN+rVV10 is usually too narrow, so it needn't be nearer the real one than the gap without."], "values": {"net_doping_per_cm3": [1e+18, 1e+19, 1e+20, 1e+21], "seebeck_coefficient_microvolt_per_K": {"300 K": [450, 257, 96, 25], "600 K": [543, 346, 163, 50], "900 K": [598, 401, 212, 73]}, "seebeck_coefficient_with_scattering_by_density_of_states_microvolt_per_K": {"300 K": [381, 199, 62, 5], "600 K": [484, 289, 115, 12], "900 K": [538, 341, 155, 21]}, "seebeck_coefficient_by_axis_microvolt_per_K": {"a": {"300 K": [452, 259, 96, 25], "600 K": [544, 347, 163, 50], "900 K": [599, 401, 212, 74]}, "c": {"300 K": [445, 254, 96, 26], "600 K": [542, 346, 163, 49], "900 K": [598, 400, 211, 70]}}, "conductivity_over_relaxation_time_1e18_per_ohm_m_s": {"300 K": [0.056, 0.56, 5.3, 38], "600 K": [0.053, 0.53, 5.0, 37], "900 K": [0.049, 0.49, 4.7, 36]}, "conductivity_over_relaxation_time_by_axis_1e18_per_ohm_m_s": {"a": {"300 K": [0.055, 0.55, 5.3, 38], "600 K": [0.053, 0.52, 5.0, 37], "900 K": [0.049, 0.49, 4.7, 36]}, "c": {"300 K": [0.058, 0.57, 5.3, 39], "600 K": [0.053, 0.53, 5.1, 38], "900 K": [0.049, 0.49, 4.7, 36]}}, "fermi_level_below_the_valence_band_top_eV": {"300 K": [-0.06, 0.0, 0.11, 0.42], "600 K": [-0.19, -0.07, 0.08, 0.41], "900 K": [-0.34, -0.16, 0.04, 0.39]}, "conductivity_mass_in_electron_masses": {"300 K": [0.5, 0.51, 0.53, 0.74], "600 K": [0.53, 0.54, 0.56, 0.76], "900 K": [0.57, 0.58, 0.6, 0.79]}, "seebeck_mass_in_electron_masses": {"300 K": [0.71, 0.72, 0.74, 0.83], "600 K": [0.73, 0.74, 0.75, 0.83], "900 K": [0.75, 0.75, 0.76, 0.83]}, "highest_power_factor_over_relaxation_time_1e10_W_per_m_K2_s": {"300 K": 5.2, "600 K": 14, "900 K": 24}, "doping_at_that_power_factor_per_cm3": {"300 K": 5e+19, "600 K": 1e+20, "900 K": 3e+20}, "seebeck_coefficient_at_that_power_factor_microvolt_per_K": {"300 K": 135, "600 K": 140, "900 K": 143}, "gap_of_these_bands_eV": 2.05}, "structure": {"cell": {"a": 4.599, "c": 22.555}, "sites": [["Sr", "3a", 0, 0, 0], ["Ca", "3b", 0, 0, 0.5], ["Te", "6c", 0, 0, 0.2458]], "relaxed_in": "r²SCAN+rVV10", "starting_structure": "a calculated one from the Alexandria database"}, "ground_state": {"method": "r²SCAN+rVV10", "program": "dft", "energy_above_hull_meV_per_atom": 6, "magnetic_order": "none"}, "notes_on_the_results": {"notes": ["The bands are r²SCAN's, corrected by a fit to HSE06's own levels at 56 k-points. Near the edges the fit misses a point that is left out of it by about 4 meV, on average.", "The bands have a gap of 2.05 eV, against a gap of 1.73 eV in r²SCAN with spin–orbit coupling.", "Within 0.3 eV of their top, the valence bands have maxima at Γ (one valley, shared by 2 bands)."]}, "run_times": {"this_property": ["r²SCAN single point, 2 runs (4 atoms): 5 s (64 k-points) and 8 s (256 k-points) on 4 vCPUs (AMD EPYC).", "r²SCAN single point with band energies, 2 runs (4 atoms, 64 k-points): 4 s (bands at 10 k-points) and 7 s (bands at 48 k-points) on 4 vCPUs (AMD EPYC).", "r²SCAN+SOC single point with band energies, 2 runs (4 atoms, 64 k-points): 10 s (bands at 8 k-points) and 16 s (bands at 35 k-points) on 4 vCPUs (AMD EPYC).", "r²SCAN+SOC single point with band energies, 2 runs (4 atoms, 64 k-points): 13 s (bands at 109 k-points) and 13 s (bands at 102 k-points) on 16 vCPUs (AMD EPYC).", "Gaussian-process model of a hybrid's correction to the bands, 3 runs: 1 to 2 s each on 4 vCPUs, summing to 4 s.", "HSE06+SOC single point with band energies, 2 runs (4 atoms, 32 k-points, light settings): 53 s (bands at 20 k-points) and 77 s (bands at 28 k-points) on 16 vCPUs (AMD EPYC).", "BoltzTraP2, band interpolation and Boltzmann transport (4 atoms, 4 bands, 206 irreducible k-points): 4 s on 4 vCPUs (Intel Xeon).", "BoltzTraP2, band interpolation and search for valleys (4 atoms, 4 bands, 206 irreducible k-points): 3 s on 4 vCPUs (Intel Xeon).", "Together these used 46 vCPU-minutes."]}}